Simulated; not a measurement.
{"formula": "CuAlTe2", "space_group": "I-42d", "property": "effective masses", "method": {"name": "r²SCAN+rVV10 without spin–orbit coupling or phonons, as the bare bands' conductivity masses, averaged over each edge's carriers at 300 K", "program": "The DFT code and BoltzTraP2 26.3.1", "known_error": "In our tests against HSE06 with spin–orbit coupling, r²SCAN's mean masses were 8% off for the electrons of 12 semiconductors and 13% off for the holes of nine, which were mostly too light."}, "notes": ["A carrier's mass is the harmonic mean over directions.", "The distance to the next band is the least at one k-point, among the states within 0.1 eV of the edge.", "Spin–orbit coupling on its heavy atoms can change the masses markedly.", "The remaining notes are on the crystal's structure and ground state.", "r²SCAN+rVV10 puts Cu's and Ag's filled d levels too high, so such a compound's gap is typically 0.6 to 1.1 eV too narrow, and can close.", "With spin–orbit coupling a gap in r²SCAN+rVV10 is usually too narrow, so it needn't be nearer the real one than the gap without."], "structure": {"cell": {"a": 6.015, "c": 11.953}, "sites": [["Cu", "4a", 0, 0, 0], ["Al", "4b", 0, 0, 0.5], ["Te", "8d", 0.2408, 0.25, 0.125]], "relaxed_in": "r²SCAN+rVV10", "starting_structure": "a calculated one from the Materials Project"}, "values": {"electron_mass_mₑ": 0.42, "electron_masses_by_direction_mₑ": {"in the ab plane": 0.45, "along c": 0.36}, "electron_density_of_states_mass_mₑ": 1.3, "effective_density_of_conduction_states_at_300_K_per_cm3": 3.9e+19, "conduction_bottom_at": "Γ", "distance_to_the_next_conduction_band_eV": 0.0, "hole_mass_mₑ": 0.56, "hole_masses_by_direction_mₑ": {"in the ab plane": 0.58, "along c": 0.53}, "hole_density_of_states_mass_mₑ": 0.75, "effective_density_of_valence_states_at_300_K_per_cm3": 1.6e+19, "valence_top_at": "Γ", "distance_to_the_next_valence_band_eV": 0.0}, "ground_state": {"method": "r²SCAN+rVV10", "program": "dft", "energy_above_hull_meV_per_atom": 0, "magnetic_order": "none"}, "run_times": {"this_property": ["r²SCAN+rVV10 single point with band energies, 2 runs (8 atoms, 75 k-points): 23 s (bands at 30 k-points) and 26 s (bands at 1 k-point) on 4 vCPUs.", "r²SCAN+rVV10 single point with band energies, 5 runs (8 atoms, 75 k-points): from 27 s (bands at 258 k-points) to 56 s (bands at 320 k-points) on 16 vCPUs (Intel Xeon), summing to 3.0 min.", "BoltzTraP2, band interpolation and Boltzmann transport (8 atoms, 7 bands, 666 irreducible k-points): 18 s on 4 vCPUs (AMD EPYC).", "Together these used 52 vCPU-minutes."]}}